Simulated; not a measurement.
{"formula": "TaPt", "space_group": "P4/mmm", "property": "electric field gradients and quadrupole couplings", "method": {"name": "r²SCAN", "program": "dft", "known_error": "These runs use's own PAW data, which differ from the ground state's."}, "notes": ["The gradients are for atoms at rest. Vzz is the tensor's principal value of largest size. A coupling is the size of eQVzz/h, for the isotope's tabulated quadrupole moment Q (Stone, IAEA, INDC(NDS)-0833, 2021).", "Spin–orbit coupling is left out, which can move the gradients at and beside Ta and Pt. In our tests it moved some heavy elements' by next to nothing, and Bi's in Bi₂Se₃ by over half.", "We haven't compared a gradient at Pt with measurement, so the known error doesn't cover it."], "caution": "Some of these results are doubtful; see the notes after them.", "structure": {"cell": {"a": 2.803, "c": 4.104}, "sites": [["Ta", "1a", 0, 0, 0], ["Pt", "1d", 0.5, 0.5, 0.5]], "relaxed_in": "r²SCAN", "starting_structure": "a calculated one, made by putting other elements into a structure from the Materials Project or the Crystallography Open Database and relaxing it with the learned potential PET-OMat"}, "values": {"sites": {"Ta": {"Vzz_1e21_V_per_m2": 5.3, "asymmetry": 0.0, "isotope": "181Ta", "quadrupole_coupling_size_MHz": 406, "highest_NQR_line_MHz": 87.1}, "Pt": {"Vzz_1e21_V_per_m2": -19.5, "asymmetry": 0.0, "Vzz_axis": "along c"}}}, "ground_state": {"method": "r²SCAN", "program": "dft", "energy_above_hull_meV_per_atom": 0, "magnetic_order": "none"}, "notes_on_the_results": {"notes": ["By Löwdin's projections in the DFT code, Pt's d orbitals hold 8.82 electrons, and dxy + dx²−y² − (dxz + dyz)/2 − dz² is +0.03, with z along the axis of Vzz. These counts move charge from anions to cations, so they compare only between sites with like neighbours, and to about 0.03 electron. A positive imbalance makes Vzz more positive, but uneven p orbitals, which aren't counted, often outweigh it.", "The gradient at Pt is what is left of large parts that cancel.", "At Ta, a coarser mesh of k-points may change the gradient by up to a quarter, or by 0.04 × 10²¹ V/m² where it is small.", "The remaining notes are on the crystal's structure and ground state.", "Only estimates put some other structures of this formula higher, so one may still be lower. They rest partly on a stored DFT result in the DFT code's r²SCAN+rVV10, shifted by a fit to the scale of the DFT code's r²SCAN, and partly on a structure that a learned potential relaxed, and DFT didn't."]}, "run_times": {"this_property": ["r²SCAN single point with electric field gradients (2 atoms, 29,792 k-points): 38 s on 4 vCPUs (Intel Xeon).", "r²SCAN single point with electric field gradients on a coarser k-mesh as a check (2 atoms, 12,348 k-points): 58 s on 4 vCPUs (Intel Xeon).", "r²SCAN single point (2 atoms, 6,358 k-points): 11 s on 4 vCPUs (AMD EPYC).", "Together these used 7.1 vCPU-minutes."]}}